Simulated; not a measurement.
{"formula": "C2H8B2F6LiNO", "space_group": "Cmcm", "property": "relaxed structure and formation energy", "method": {"name": "r²SCAN+rVV10", "program": "dft", "known_error": "On molecular and organic crystals with hydrogen in our tests, none with a Hubbard U, it put 14 formation energies 0.1 eV per atom below their measured enthalpies, and made volumes 5% too small, on average. Its competing phases and elements may have used one too. Put on one zero, their energies agreed within 0.13 meV per atom in nine of ten, but about one magnetic run in fifty ended in another state."}, "notes": ["The hull is built from a list of measured and predicted phases of these elements, in the same method. Most of those were relaxed by a learned potential and then loosely by DFT, which in a few left the potential's cell as it was.", "The formation energy leaves out zero-point energy, which matters with so much hydrogen.", "An organic compound can lie far above the hull and still keep, since its bonds change only over high barriers.", "The groups are judged by their atoms' distances, and leave out bonds to metals.", "A label such as H1 counts that element's sites, in the structure's order.", "Our list of phases has no other structure of this formula, so none was compared.", "The gap in r²SCAN+rVV10 is typically 20 to 30% too narrow, by our tests."], "structure": {"cell": {"a": 8.963, "b": 11.374, "c": 7.402}, "sites": [["Li", "4a", 0, 0, 0], ["B", "8g", 0.1478, 0.1831, 0.25], ["C", "8f", 0, 0.3382, 0.087], ["O", "4c", 0, 0.9167, 0.25], ["N", "4c", 0, 0.2607, 0.25], ["H", "8f", 0, 0.2845, 0.5342], ["H", "8g", 0.0859, 0.8648, 0.25], ["H", "16h", 0.0998, 0.3928, 0.0886], ["F", "8g", 0.2286, 0.7571, 0.25], ["F", "16h", 0.1508, 0.1126, 0.0953]], "relaxed_in": "r²SCAN+rVV10", "before_relaxation": {"source": "a measured one from the Crystallography Open Database", "space_group": "Cmcm", "cell": {"a": 9.088, "b": 11.467, "c": 7.555}, "sites": [["Li", "4a", 0, 0, 0], ["B", "8g", 0.1463, 0.1824, 0.25], ["C", "8f", 0, 0.3367, 0.0896], ["O", "4c", 0, 0.9135, 0.25], ["N", "4c", 0, 0.2592, 0.25], ["H", "8f", 0, 0.2893, 0.512], ["H", "8g", 0.076, 0.8693, 0.25], ["H", "16h", 0.0895, 0.3859, 0.0953], ["F", "8g", 0.2323, 0.7553, 0.25], ["F", "16h", 0.1486, 0.1123, 0.0986]]}}, "values": {"formation_energy_eV_per_atom": -1.599, "energy_above_hull_meV_per_atom": 86, "cohesive_energy_eV_per_atom": 4.52, "band_gap_eV": 7.79, "gap_is_direct": true, "least_direct_gap_eV": 7.79, "density_g_per_cm3": 1.8, "volume_Å3_per_atom": 8.98, "magnetic_order": "none", "covalent_groups_of_non_metals_per_formula_unit": {"C2H6B2F6N": 1, "H2O": 1}, "dimensions_of_bonding": 1, "is_polar": false, "nearest_neighbours_Å": {"O–H": 0.97, "C–H": 1.09, "B–F": 1.39, "C–N": 1.49, "Li–F": 1.99}, "neighbours": {"Li": "4 F at 1.99 Å and 2 O at 2.08 Å [LiF₄O₂ octahedron, angles 85 to 95°]", "B": "3 F (1 at 1.39 and 2 at 1.40 Å) and 1 N at 1.59 Å", "C": "3 H at 1.09 Å and 1 N at 1.49 Å", "O": "2 H at 0.97 Å (105° apart) and 2 Li at 2.08 Å (Li–O–Li 126°)", "N": "2 C at 1.49 Å and 2 B at 1.59 Å", "H1 and H3": "1 C at 1.09 Å", "H2": "1 O at 0.97 Å, facing 1 F at 1.77 Å (O–H···F 174°)", "F1": "1 B at 1.39 Å", "F2": "1 B at 1.40 Å and 1 Li at 1.99 Å"}, "shortest_distances_of_other_pairs_Å": {"Li–Li": 3.7}, "lowest_mixture_of_other_formulas": [{"formula": "NH4BF4", "space_group": "Pnma", "share_of_atoms": 0.476, "formation_energy_eV_per_atom": -1.911, "structure_is_from": "the Materials Project"}, {"formula": "CH4", "space_group": "I-43m", "share_of_atoms": 0.238, "formation_energy_eV_per_atom": -0.258, "structure_is_from": "the Materials Project"}, {"formula": "LiBF4", "space_group": "Cmcm", "share_of_atoms": 0.095, "formation_energy_eV_per_atom": -3.206, "structure_is_from": "our own calculations"}, {"formula": "B2O3", "space_group": "Cmc2_1", "share_of_atoms": 0.079, "formation_energy_eV_per_atom": -2.582, "structure_is_from": "the Materials Project"}, {"formula": "LiF", "space_group": "Fm-3m", "share_of_atoms": 0.064, "formation_energy_eV_per_atom": -3.201, "structure_is_from": "the Materials Project"}, {"formula": "C", "share_of_atoms": 0.048}], "energy_above_that_mixture_meV_per_atom": 86}, "measured": ["Measured at 100 K: a = 9.088 Å, b = 11.467 Å and c = 7.555 Å (Barbarich et al., Inorganic Chemistry, 2004; COD 4312027). The relaxed volume is 4.2% smaller. In the measured cell, the relaxed fractional coordinates put every atom but H within 0.04 Å of its measured place, and every H within 0.18 Å. A measured place of H is often rough, above all where it was found with X-rays, which hardly see H and put it too near the atom that it is bonded to.", "Measured: volume 9.37 Å³/atom (100 K, diffraction)."], "notes_on_the_results": {"notes": ["DFT reaches this structure both by itself and after a learned potential has taken the relaxation's first steps. No distortion of lower symmetry was looked for, except any that an order of spins or orbitals brings, so the crystal may be unstable against one.", "Through its 2 O and 4 F, Li shares corners with 2 Li (Li–O–Li 126°) and 4 B. Through its 1 N and 3 F, B shares corners with 2 Li and 1 B (B–N–B 113°). That count leaves out C.", "The strongest bonds, judged by their lengths, form chains, and the shortest contact between those is H–F at 1.77 Å. Between atoms other than H it is O–F at 2.74 Å.", "The formation energy is relative to bcc Li, α-rhombohedral B, graphite, O₂ molecules, N₂ molecules, H₂ molecules and F₂ molecules.", "The LiBF₄ in the mixture lies 17 meV per atom below a measured form, which is in space group P3_121 (COD 1505727).", "The relaxed crystal is itself among the listed phases, and the Materials Project or the COD lists a sample in its space group.", "No moments survive from a start with parallel spins.", "The band gap is direct, at Γ."]}, "run_times": {"relaxation_and_ground_state": ["The learned potential PET-MAD, first guess at the structure, which DFT may not use (42 atoms): 14 s on 4 vCPUs (Intel Xeon).", "r²SCAN+rVV10 single point, 2 runs (42 atoms, 36 k-points, spin-polarised): 10 to 11 s each on 16 vCPUs (AMD EPYC).", "r²SCAN+rVV10 relaxation, 3 runs (42 atoms): from 13 s (3×3×3 k-mesh, 9 steps) to 33 s (36 k-points, 12 steps) on 16 vCPUs, summing to 60 s.", "r²SCAN+rVV10 single point with band energies, 2 runs (42 atoms, 36 k-points): 10 s (bands at 4 k-points) and 12 s (bands at 56 k-points) on 16 vCPUs (AMD EPYC).", "Together these used 28 vCPU-minutes."]}}